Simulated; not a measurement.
{"formula": "Na2HfI6", "space_group": "R-3", "property": "refractive index and optical absorption", "method": {"name": "r²SCAN+rVV10 by independent particles, moved to HSE06's gap, without excitons, local fields, phonons or spin–orbit coupling", "program": "dft", "known_error": "In our tests on 54 crystals with direct gaps over 1.2 eV, it missed the refractive index measured below the gap by 3% on average, while Abbe numbers were about a quarter too high, and absorption near the edge was often only half the measured."}, "notes": ["Local fields would lower the index and the absorption most for light polarised perpendicular to its layers. In our tests on four layered semiconductors, that index less the one within the layers was 0.2 to 0.6 too high, so a large birefringence may be half the real one, and a small one many times too small or of the wrong sign. If p, d or f levels of I form a band edge, spin–orbit coupling mixes them, which can brighten a weak or forbidden transition, though not one that parity forbids, and can shrink the spread between polarisations.", "The onsets share the error of HSE06's gap. In our tests on 150 semiconductors to which it gave 1 to 4 eV, HSE06 missed the measured gap by 0.3 eV on average, and was up to about 1 eV too narrow in ionic ones.", "The remaining notes are on the crystal's structure and ground state.", "The gap of a halide in r²SCAN+rVV10 is typically 25 to 35% too narrow, by our tests.", "With spin–orbit coupling a gap in r²SCAN+rVV10 is usually too narrow, so it needn't be nearer the real one than the gap without."], "caution": "Some of these results are doubtful; see the notes after them.", "structure": {"cell": {"a": 7.594, "c": 20.243}, "sites": [["Na", "6c", 0, 0, 0.3275], ["Hf", "3a", 0, 0, 0], ["I", "18f", 0.0124, 0.3091, 0.0837]], "relaxed_in": "r²SCAN+rVV10", "starting_structure": "a calculated one, made by putting other elements into a structure from the Materials Project or the Crystallography Open Database and relaxing it with the learned potential PET-OMat"}, "values": {"refractive_index_at_long_wavelengths": 2.11, "electronic_permittivity": 4.44, "refractive_index_at_589_nm": 2.24, "refractive_index_at_589_nm_by_polarisation": {"across c": 2.23, "along c": 2.26}, "birefringence_at_long_wavelengths": 0.018, "birefringence_at_589_nm": 0.032, "abbe_number": 9.7, "onset_of_direct_absorption_at_1_per_μm_eV": 3.18, "onset_above_band_gap_eV": 0.09, "onset_of_direct_absorption_at_10_per_μm_eV": 3.39, "direct_absorption_at_589_nm_per_μm": 0, "efficiency_of_an_ideal_solar_cell_0.5_μm_thick_by_direct_absorption_percent": 2.9}, "ground_state": {"method": "r²SCAN+rVV10", "program": "dft", "energy_above_hull_meV_per_atom": 0, "magnetic_order": "none"}, "notes_on_the_results": {"notes": ["Every transition is moved up by 0.61 eV, which makes the least direct gap 3.12 eV, as in HSE06. The band gap in HSE06 is 3.09 eV, and without phonons nothing is absorbed between the two.", "The transition across r²SCAN+rVV10's least direct gap, at Γ, is weak: its Kane energy 2|p|²/m is 0.72 eV, as a mean over polarisations (0.00 across c and 2.2 along c). The first transition at that point whose mean Kane energy is 1 eV or more lies 0.42 eV higher.", "Some polarisation reaches 1 per μm at 3.13 eV, and at 3.32 eV all of them do, a spread of 0.19 eV. By axis, it is first reached at 3.32 eV across c and 3.13 eV along c.", "Up to 10 eV, the mean ε₂, smoothed by 0.1 eV, has peaks of 6.0 at 3.7 eV, 3.7 at 5.7 eV and 6.4 at 7.4 eV.", "Sunlight (AM1.5G) offers 1.4 mA/cm² above the band gap of 3.09 eV, of which a film 500 nm thick on a mirror, with no reflection at its front, absorbs 1.1. With only the radiative loss of a perfect absorber with that gap, a film's efficiency would be 2.9%.", "Spin–orbit coupling, which is left out, narrows the least direct gap by 0.35 eV, and may move the onsets by as much. A solar cell's efficiency could be far from this one."]}, "run_times": {"this_property": ["HSE06 single point with band energies (9 atoms, 3×3×3 k-mesh, bands at 3 k-points): 28 s on 16 vCPUs (Intel Xeon).", "r²SCAN+rVV10 single point with independent-particle optics (9 atoms, 4×4×4 k-mesh, 136 bands, k·p interpolation between the k-points): 1.9 min on 4 vCPUs (Intel Xeon).", "r²SCAN+rVV10 single point with independent-particle optics (9 atoms, 4×4×4 k-mesh, 1 k-point for the optics, 28 empty bands): 79 s on 4 vCPUs (Intel Xeon).", "Together these used 21 vCPU-minutes."]}}